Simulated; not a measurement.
{"formula": "Ca2NiGa7", "space_group": "P-4m2", "property": "electric field gradients and quadrupole couplings", "method": {"name": "r²SCAN", "program": "our DFT code", "known_error": "In our tests on 74 crystals, 83 quadrupole couplings of various elements lay typically 10% from the measured ones, and within 25% four times in five, though small ones can be far off."}, "notes": ["The gradients are for atoms at rest. Vzz is the tensor's principal value of largest size. A coupling is the size of eQVzz/h, for the isotope's tabulated quadrupole moment Q (Stone, IAEA, INDC(NDS)-0833, 2021). A site's number counts its element's sites in the structure's order.", "The gradient at Ni is less sure than the known error says. In our repeats of gradients over 0.3 × 10²¹ V/m² that passed our other checks, our DFT code's and VASP's sizes differed by over a quarter at 17 of 48 sites of Ni and 12 of 44 of Ir, against 4% of all others."], "caution": "Some of these results are doubtful; see the notes after them.", "structure": {"cell": {"a": 4.16, "c": 10.779}, "sites": [["Ca", "2g", 0, 0.5, 0.2393], ["Ni", "1a", 0, 0, 0], ["Ga", "1b", 0.5, 0.5, 0], ["Ga", "1c", 0.5, 0.5, 0.5], ["Ga", "1d", 0, 0, 0.5], ["Ga", "2g", 0, 0.5, 0.6429], ["Ga", "2g", 0, 0.5, 0.874]], "relaxed_in": "r²SCAN", "starting_structure": "a calculated one from the Alexandria database"}, "values": {"sites": {"Ca": {"Vzz_1e21_V_per_m2": -0.97, "asymmetry": 0.65, "isotope": "43Ca", "quadrupole_coupling_size_MHz": 0.962, "highest_NQR_line_MHz": 0.197}, "Ni": {"Vzz_1e21_V_per_m2": -0.65, "asymmetry": 0.0, "isotope": "61Ni", "quadrupole_coupling_size_MHz": 2.53, "highest_NQR_line_MHz": 1.27}, "Ga1": {"Vzz_1e21_V_per_m2": -2.94, "asymmetry": 0.0, "Vzz_axis": "along c", "isotope": "69Ga", "quadrupole_coupling_size_MHz": 12.2, "highest_NQR_line_MHz": 6.08}, "Ga2": {"Vzz_1e21_V_per_m2": -4.72, "asymmetry": 0.0, "Vzz_axis": "along c", "isotope": "69Ga", "quadrupole_coupling_size_MHz": 19.5, "highest_NQR_line_MHz": 9.75}, "Ga3": {"Vzz_1e21_V_per_m2": -4.94, "asymmetry": 0.0, "Vzz_axis": "along c", "isotope": "69Ga", "quadrupole_coupling_size_MHz": 20.4, "highest_NQR_line_MHz": 10.2}, "Ga4": {"Vzz_1e21_V_per_m2": -3.14, "asymmetry": 0.1, "Vzz_axis": "along c (towards a neighbouring Ga)", "isotope": "69Ga", "quadrupole_coupling_size_MHz": 13.0, "highest_NQR_line_MHz": 6.5}, "Ga5": {"Vzz_1e21_V_per_m2": -2.35, "asymmetry": 0.05, "Vzz_axis": "at right angles to c", "isotope": "69Ga", "quadrupole_coupling_size_MHz": 9.7, "highest_NQR_line_MHz": 4.85}}}, "ground_state": {"method": "r²SCAN", "program": "our DFT code", "energy_above_hull_meV_per_atom": 59, "magnetic_order": "none"}, "notes_on_the_results": {"notes": ["By Löwdin's projections, Ga2's p orbital along the axis of Vzz holds 0.78 electrons, and the two across it 0.63 each on average; Ga3's p orbital along the axis of Vzz holds 0.78 electrons, and the two across it 0.63 each on average; Ga4's p orbital along the axis of Vzz holds 0.78 electrons, and the two across it 0.76 each on average. These counts move charge from anions to cations, so they compare only between sites with like neighbours, and to about 0.03 electron. In our tests an imbalance of under 0.2 electron followed the gradient poorly.", "At Ca and Ni, a coarser mesh of k-points may change the gradient by up to a quarter, or by 0.04 × 10²¹ V/m² where it is small."]}, "run_times": {"this_property": ["Our DFT code, r²SCAN single point with electric field gradients (10 atoms, 2,250 k-points): 33 s on 16 vCPUs (AMD EPYC).", "Our DFT code, r²SCAN single point with electric field gradients (10 atoms, 968 k-points): 49 s on 4 vCPUs (AMD EPYC).", "Our DFT code, r²SCAN single point (10 atoms, 486 k-points): 39 s on 4 vCPUs (AMD EPYC).", "Together these used 15 vCPU-minutes."]}}